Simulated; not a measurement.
{"formula": "KCu2Cl4", "space_group": "Fddd", "property": "magnetocrystalline anisotropy and orbital moments", "method": {"name": "r²SCAN with spin–orbit coupling, by second variation with a local stand-in for r²SCAN's exchange–correlation kernel in the spins' response", "program": "dft", "known_error": "On 20 ferromagnetic metals in our tests, given their measured structures and orders, it had the measured easy direction for 15 and the anisotropy constant within a factor of two for 10, but another order can reverse its sign."}, "notes": ["These values belong to the calculated collinear order, which may well not be the real one, and another order would have others.", "The finest k-mesh has 1,176 points, with 182 empty bands and a smearing of 0.1 eV.", "The remaining notes are on the crystal's structure and ground state.", "r²SCAN+U+rVV10 can choose the wrong magnetic order, or give one to a crystal that really has none."], "caution": "The crystal's structure or ground state is in some doubt; see the notes after the results.", "structure": {"origin_choice": 2, "cell": {"a": 8.094, "b": 10.684, "c": 15.358}, "sites": [["K", "8a", 0.125, 0.125, 0.125], ["Cu", "16d", 0.5, 0.5, 0.5], ["Cl", "32h", 0.0314, 0.2861, 0.9732]], "relaxed_in": "r²SCAN+U+rVV10 (U = 3 eV on Cu)", "starting_structure": "a calculated one from the Alexandria database"}, "values": {"anisotropy_constant_MJ_per_m3": null}, "ground_state": {"method": "r²SCAN+U+rVV10", "program": "dft", "energy_above_hull_meV_per_atom": 76, "magnetic_order": "ferromagnetic", "kind_of_order_is_decided_in_this_method": false}, "notes_on_the_results": {"notes": ["None of the figures below is given as a value, since it is an oxide or a halide that comes out as a metal, which is often false and then spoils the anisotropy.", "Spin–orbit coupling is added to the collinear state by second variation. In r²SCAN the spin moments within atomic spheres are Cu 0.34, Cl 0.07 μB. This calculation leaves out the U, so its moments and gap differ from the ground state's. The net spin moment gives μ₀M = 0.07 T.", "The easiest direction comes out as a. Spins along b cost 0.0030 meV per magnetic atom more, and along c, the hardest, 0.2584. The barrier between the first two is K = 0.006 MJ/m³.", "Orbital moments within atomic spheres, in second variation, with the spins along a and then along b, and positive where parallel to the atom's spin: Cu 0.020 and 0.020 μB.", "The remaining notes are on the crystal's structure and ground state.", "The magnetic order is undecided, since the lowest states are too close to rank with confidence.", "The crystal comes out as a metal with its U, which suits insulators: a U favours moments, and an order of charges or orbitals that would open a gap can be missed."]}, "run_times": {"this_property": ["r²SCAN single point with force-theorem magnetic anisotropy, 2 runs (14 atoms, 147 k-points, spin-polarised): 30 s and 6.1 min (1,176-point k-mesh for the non-self-consistent bands) on 16 vCPUs.", "pymatgen, Ewald sums of magnetic dipoles: 2 s on 4 vCPUs (Intel Xeon).", "Together these used 1.8 vCPU-hours."]}}